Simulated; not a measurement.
{"formula": "C12H12N10NiO4S2", "space_group": "P-1", "property": "effective masses", "method": {"name": "r²SCAN+rVV10 without spin–orbit coupling or phonons, as the bare bands' conductivity masses, averaged over each edge's carriers at 300 K", "program": "The DFT code and BoltzTraP2 26.3.1"}, "notes": ["A carrier's mass is the harmonic mean over directions.", "The distance to the next band is the least at one k-point, among the states within 0.1 eV of the edge.", "A density-of-states mass is that of one band with both spins which would hold as many carriers.", "The moments are held in their order, which a real crystal may have lost at 300 K. Another order, even of nearly the same energy, can halve or double a heavy mass.", "Values are capped at 50 mₑ. A heavier mass is only rough, and the interpolation's noise can make it far too light.", "Coordinates of k are in the reciprocal axes of the conventional cell.", "The remaining notes are on the crystal's structure and ground state.", "Without a U, the gap in r²SCAN+rVV10 of a compound with moments on an open d shell can be several times too narrow.", "r²SCAN+rVV10 can choose the wrong magnetic order, or give one to a crystal that really has none."], "caution": "Some of these results are doubtful; see the notes after them.", "values": {"electron_mass_mₑ": 8.2, "electron_masses_by_direction_mₑ": {"at 26° from [110]": 3.5, "at 14° from b": 14, "normal to the ab plane": "over 50"}, "electron_density_of_states_mass_mₑ": 8.5, "effective_density_of_conduction_states_at_300_K_per_cm3": 6.2e+20, "conduction_bottom_at": "zone-boundary point k = (0, 0.5, −0.5)", "distance_to_the_next_conduction_band_of_its_spin_eV": 0.21, "distance_to_the_conduction_bottom_of_the_other_spin_eV": 0.0, "hole_mass_mₑ": 15, "hole_masses_by_direction_mₑ": {"at 19° from [110]": 6.7, "at 19° from [1−10]": 31, "at 12° from the normal to the ab plane": "over 50"}, "hole_density_of_states_mass_mₑ": 9.0, "effective_density_of_valence_states_at_300_K_per_cm3": 6.8e+20, "valence_top_at": "zone-boundary point k = (0, 0.5, 0)", "distance_to_the_next_valence_band_of_its_spin_eV": 0.0, "distance_to_the_valence_top_of_the_other_spin_eV": 0.1}, "structure": {"cell": {"a": 7.529, "b": 7.887, "c": 8.839, "alpha": 106.2, "beta": 108.46, "gamma": 104.16}, "sites": [["Ni", "1a", 0, 0, 0], ["C", "2i", 0.0242, 0.1729, 0.7381], ["C", "2i", 0.226, 0.0833, 0.3989], ["C", "2i", 0.3728, 0.0361, 0.6592], ["C", "2i", 0.4592, 0.2286, 0.1233], ["C", "2i", 0.4689, 0.6779, 0.3757], ["C", "2i", 0.4733, 0.7961, 0.2777], ["O", "2i", 0.0154, 0.7317, 0.9288], ["O", "2i", 0.3359, 0.5205, 0.3245], ["N", "2i", 0.0624, 0.8122, 0.4095], ["N", "2i", 0.0691, 0.9905, 0.2476], ["N", "2i", 0.2259, 0.9783, 0.4978], ["N", "2i", 0.2943, 0.1158, 0.0558], ["N", "2i", 0.3749, 0.2528, 0.4628], ["H", "2i", 0.1104, 0.3731, 0.1557], ["H", "2i", 0.1155, 0.7216, 0.8817], ["H", "2i", 0.16, 0.2828, 0.8412], ["H", "2i", 0.3542, 0.9408, 0.7255], ["H", "2i", 0.3654, 0.3449, 0.3989], ["H", "2i", 0.3531, 0.7448, 0.1505], ["S", "2i", 0.3134, 0.6145, 0.7726]], "relaxed_in": "r²SCAN+rVV10", "starting_structure": "a measured one from the Crystallography Open Database"}, "ground_state": {"method": "r²SCAN+rVV10", "program": "dft", "energy_above_hull_meV_per_atom": 210, "magnetic_order": "ferromagnetic", "kind_of_order_is_decided_in_this_method": false}, "notes_on_the_results": {"notes": ["Electrons, whose edge lies at the zone-boundary point k = (0, 0.5, −0.5): 3.46 mₑ at 26° from [110], 13.8 at 14° from b and 170 normal to the ab plane, with a harmonic mean of 8.16. Their density-of-states mass, that of one band with both spins which would hold as many carriers as all their valleys do, is 8.49 mₑ. At the edge's own wavevector, the next band of its spin lies 0.45 eV higher. Among the states within 0.1 eV of the edge, that vertical distance falls to about 0.21 eV. The other spin's edge lies at about the same level.", "Holes, whose edge lies at the zone-boundary point k = (0, 0.5, 0): 6.67 mₑ at 19° from [110], 31.4 at 19° from [1−10] and 77 at 12° from the normal to the ab plane, with a harmonic mean of 15.4. Their density-of-states mass, that of one band with both spins which would hold as many carriers as all their valleys do, is 9.02 mₑ. At the edge's own wavevector, the next band of its spin lies 0.05 eV lower. Among the states within 0.1 eV of the edge, that vertical distance falls to zero. The other spin's edge lies about 0.10 eV lower.", "A check of the slopes at some points suggests that the interpolation makes the holes about 8% too heavy.", "The remaining notes are on the crystal's structure and ground state.", "Its volume ends 6% smaller than in the measured structure from which it began. The calculation leaves out thermal and zero-point expansion.", "The magnetic order is undecided, since the lowest states are too close to rank with confidence. The spins lie 7.5 Å or more apart and hardly couple, so they would be paramagnetic at all but the lowest temperatures."], "on_the_method": {"known_error": "We have no test on magnets or on crystals of molecules or on bands as narrow as its electrons' and holes', whose masses depend strongly on the functional, and whose real carriers often hop as small polarons."}}, "run_times": {"this_property": ["r²SCAN+rVV10 single point with band energies, 5 runs (41 atoms, 96 k-points, spin-polarised): from 34 s (bands at 62 k-points) to 1.7 min (bands at 320 k-points) on 16 vCPUs (AMD EPYC), summing to 5.1 min.", "BoltzTraP2, band interpolation and Boltzmann transport (41 atoms, 12 bands, 391 irreducible k-points): 7 s on 4 vCPUs (AMD EPYC).", "Together these used 82 vCPU-minutes."]}}